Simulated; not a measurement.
{"formula": "ZnBeSe2", "space_group": "Pmc2_1", "property": "Bader charges", "method": {"name": "r²SCAN, with Bader's analysis of the density", "program": "our DFT code", "known_error": "In our tests on over 100 crystals, our DFT code's and VASP's mean charges of an element differed by 0.01 e in the median, and by about 0.3 e at most, in perchlorates, where our DFT code's match a calculation with all the electrons."}, "notes": ["A Bader charge is not an oxidation state: in a salt it's usually smaller, and in an alloy it also counts how the atoms share the space.", "Our own script averages the atoms' charges, and gives any maximum of the density on a bond between two like atoms of a non-metal or metalloid to those atoms.", "The remaining notes are on the crystal's structure and ground state.", "The gap in r²SCAN is typically 20 to 30% too narrow, by our tests."], "structure": {"cell": {"a": 3.802, "b": 6.64, "c": 6.288}, "sites": [["Zn", "2a", 0, 0.171, 0], ["Be", "2b", 0.5, 0.3395, 0.4964], ["Se", "2a", 0, 0.1822, 0.3883], ["Se", "2b", 0.5, 0.3525, 0.8543]], "relaxed_in": "r²SCAN", "starting_structure": "a calculated one from the Alexandria database"}, "values": {"mean_charges_e": {"Zn": 0.83, "Be": 1.64, "Se": -1.23}, "mean_basin_volumes_Å3": {"Zn": 14.2, "Be": 2.4, "Se": 31.4}}, "ground_state": {"method": "r²SCAN", "program": "our DFT code", "energy_above_hull_meV_per_atom": 23, "magnetic_order": "none"}, "run_times": {"this_property": ["Our DFT code, r²SCAN single point with Bader charges (8 atoms, 224 k-points): 28 s on 4 vCPUs (AMD EPYC)."]}}